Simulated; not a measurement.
{"material": "amorphous TeO₂", "defect": "S in place of O", "method": "These results are calculated by density functional theory, in the hybrid HSE06 unless a key names another functional. The film is modelled by 6 periodic cells, with no surface, which were chosen from 8 for a low energy and a wide gap. First the learned potential PET-MAD-S 1.6 quenched them from the melt at about 50 K/ps, with springs to keep hot anions from pairing. r²SCAN then aged each by keeping whichever of over 100 local disturbances lowered it, and r²SCAN+rVV10 relaxed it to zero stress. Plain r²SCAN then relaxed its atoms once more. Each site is a random O atom of a cell. The film only relaxes about the defect, and isn't melted or annealed with it, so an impurity that was there during growth may be bonded otherwise. Our plane-wave PAW DFT code relaxed each charge at fixed volume and spin, first in r²SCAN (500 eV) from distorted starts and from the neighbouring charges' structures, and then in HSE06 (450 eV) from the best of those, at Γ. Spin–orbit coupling and zero-point motion are left out. Charged cells have Kumagai and Oba's correction, and vertical levels that of Gake et al., both in our own code, with the film's dielectric constants from perturbation theory in r²SCAN, at Γ in one to three of its cells.", "known_error": "In our tests, mostly on vacancies, H and main-group guests in oxides and nitrides, a site's thermodynamic level in HSE06 moved by 0.05 eV in VASP at the same structures (root mean square), by 0.2 in a cell four times as large, and by 0.2 with 60% more starts, which moved a mean of six sites by 0.1. Most hardly moved, and a few by 1 eV or more. Those starts moved HSE06's vertical levels by 0.4 eV, and formation energies in both HSE06 and r²SCAN by 0.2, apart from two sites in Si₃N₄. Where we compared them, HSE06's gaps of such cells lay from about 1.5 eV under measured ones (SiO₂ and AlN) to about 1 over (Nb₂O₅), so whether a level near an edge is in a real film's gap isn't settled.", "check_against_measurements": "In HSE06, eleven vertical levels in amorphous oxides were 0.9 eV from measured absorption, photoemission and detrapping energies (root mean square), which misses our bar of 0.6, though an absorption also has the attraction that these leave out. The error in a change was 1.2 eV, against 2.1 for predicting none. HSE06's thermodynamic levels in two silicate glasses failed against redox potentials in melts: under 80% of pairs were in order, and changes were worse than predicting none. A melt compensates each charge and these cells don't, and the errors follow the defect's charge, by about 1 eV for each unit.", "definitions": "A level is the Fermi level at which two relaxed charges are equal in energy, whatever barrier lies between them. A vertical level keeps the atoms of its first charge, and has no attraction between electron and hole. Each method's edges are its own highest filled and lowest empty levels of the same cell with nothing added. They can be tail states, and they and the film's own traps can lie on the miscoordinated atoms that a fast quench leaves. U is the level at which a charge gains an electron less that at which it loses one. It is given only at sites where every carrier is on or beside the defect, so its mean needn't be the difference of the mean levels. A carrier counts as spread if under about half of it lies in a sphere of 15 atoms' volume. So small a cell can't hold a shallow, hydrogen-like state. A state with no unpaired electron is spin-restricted. Each method has its own state of each charge, which is the lowest that it found, except that one with a spread carrier has to be 0.7 eV lower to count, and one with a carrier trapped elsewhere 0.5 eV. Charges that weren't tried can be lower, as the film itself can trap further carriers. A bond is any contact within 0.45 Å of the covalent radii's sum that no third atom bridges at over 80°. Formation energies have the Fermi level at the method's own valence edge, and exchange atoms with orthorhombic S₈ and O₂ molecules. They leave out what the glass itself gained, where undoing the defect shows a gain. An atom's spin or share is that in its Voronoi cell.", "charges_tried": ["+2", "+1", "0", "−1"], "site": "5 of 6", "place_angstrom": [3.0, 2.61, 5.1], "bonds_of_the_O_that_was_there_in_r2scan": "Te at 1.95, Te at 1.96 Å", "the_host_cells_atoms_by_number_of_bonds_in_r2scan": {"O": {"1": 1, "2": 65, "3": 2}, "Te": {"3": 4, "4": 25, "5": 5}}, "structure_before_relaxing_made_from_the_r2scan_host": {"lattice_angstrom": [[12.574, 0.032, -0.291], [0.032, 11.665, -0.038], [-0.258, -0.028, 11.181]], "positions_angstrom": {"O1": [0.52, 10.68, 10.92], "O2": [9.91, 9.44, 11.04], "O3": [12.0, 6.35, 7.0], "O4": [8.89, 9.52, 8.34], "O5": [4.93, 3.18, 3.25], "O6": [6.46, -0.12, 7.55], "O7": [4.6, 9.56, 8.52], "O8": [0.68, 1.21, 1.85], "O9": [9.01, 0.64, 2.84], "O10": [11.09, 11.69, 1.12], "O11": [9.61, 11.72, 9.86], "O12": [6.36, 7.55, 6.19], "O13": [-0.22, 10.76, 5.29], "O14": [4.66, 12.08, 9.46], "O15": [1.42, 6.63, 9.07], "O16": [10.98, 7.54, 3.97], "O17": [11.36, 1.47, 5.53], "O18": [5.61, 6.87, 1.09], "O19": [7.03, 4.69, 2.58], "O20": [1.68, 0.6, 4.21], "O21": [7.21, 0.38, 4.92], "O22": [8.12, 9.42, 5.86], "O23": [4.59, 0.65, 3.87], "O24": [3.28, 0.11, 6.55], "O25": [2.53, 8.53, 4.22], "O26": [6.28, 4.88, 5.24], "O27": [0.02, 3.37, 7.54], "O28": [4.79, 9.3, 2.68], "O29": [5.61, 9.98, 0.07], "O30": [5.69, 5.47, 7.79], "O31": [7.09, 2.93, 7.93], "O32": [1.32, 0.84, 9.11], "O33": [3.72, 7.37, 7.41], "O34": [8.34, 7.42, 3.87], "O35": [7.58, 5.13, 9.59], "O36": [7.89, 8.66, 1.48], "O37": [6.65, 11.11, 2.4], "O38": [5.49, 1.29, 0.87], "O39": [0.52, 7.61, 2.52], "O40": [2.51, 8.98, 1.06], "O41": [3.1, 2.18, 10.62], "O42": [5.11, 4.01, 11.7], "O43": [0.84, 6.34, 4.96], "O44": [9.68, 4.63, 2.77], "O45": [0.65, 10.22, 2.67], "O46": [10.0, 9.7, 2.61], "O47": [5.34, 10.16, 5.55], "O48": [10.81, 9.16, 6.41], "O49": [1.93, 9.74, 8.71], "O50": [10.05, 4.81, 7.82], "O51": [2.04, 5.76, 11.63], "O52": [7.14, 1.06, 10.08], "O53": [2.51, 4.11, 2.59], "O54": [10.71, 2.78, 1.19], "O55": [10.77, 4.08, 5.16], "O56": [1.33, 8.16, 6.81], "O57": [4.98, 7.26, 4.18], "O58": [8.3, 6.22, 0.66], "O59": [10.3, 7.45, 8.75], "O60": [10.53, 5.27, -0.52], "O61": [3.19, 4.52, 9.29], "O62": [9.31, 2.81, 9.74], "O63": [8.18, 2.91, 4.42], "O64": [10.93, 11.56, 7.61], "O65": [2.87, 2.57, 7.71], "O66": [12.52, 3.76, 3.04], "O67": [0.62, 3.38, 0.46], "Te68": [6.67, 8.85, 4.73], "Te69": [9.38, 10.82, 1.13], "Te70": [9.65, 7.74, 2.56], "Te71": [0.66, 9.06, 1.11], "Te72": [5.09, 2.16, 10.44], "Te73": [8.06, 4.77, 4.2], "Te74": [10.74, 3.15, 3.32], "Te75": [2.0, 1.42, 6.29], "Te76": [3.09, 9.16, 7.18], "Te77": [2.12, -0.57, 10.08], "Te78": [0.92, 4.69, 1.84], "Te79": [2.96, 6.22, 10.08], "Te80": [5.95, 10.69, 9.18], "Te81": [5.45, 0.39, 5.89], "Te82": [9.3, 8.22, 6.93], "Te83": [7.28, 1.23, 3.2], "Te84": [7.06, 7.59, 0.18], "Te85": [10.67, 11.23, 5.78], "Te86": [1.27, 6.26, 6.94], "Te87": [11.96, 1.75, 0.25], "Te88": [10.88, 2.98, 6.72], "Te89": [5.0, 6.13, 6.02], "Te90": [8.67, 4.44, 11.09], "Te91": [3.6, 7.85, 2.86], "Te92": [8.45, 1.45, 8.8], "Te93": [0.02, 11.86, 3.44], "Te94": [11.26, 5.83, 8.82], "Te95": [3.37, 2.03, 3.28], "Te96": [0.31, 8.09, 4.4], "Te97": [7.46, 4.74, 7.73], "Te98": [5.14, 4.82, 2.17], "Te99": [10.5, 10.14, 9.27], "Te100": [1.91, 2.93, 9.31], "Te101": [4.96, 10.93, 1.55], "S102": [3.0, 2.61, 5.1]}}, "gap_in_hse06_ev": 3.88, "gap_in_r2scan_ev": 3.06, "levels": [{"charges": "+2/+1", "above_valence_edge_in_hse06_ev": 1.49, "below_conduction_edge_in_hse06_ev": 2.38, "above_valence_edge_in_r2scan_ev": 0.89, "notes_on_hse06": ["Here a carrier lies mainly on the film's atoms beyond the defect's first neighbours at charge +2 and +1, in a trap that the film has anyway or that the defect made."]}, {"charges": "+1/0", "above_valence_edge_in_hse06_ev": 0.76, "below_conduction_edge_in_hse06_ev": 3.12, "above_valence_edge_in_r2scan_ev": 0.36, "notes_on_hse06": ["Here a carrier lies mainly on the film's atoms beyond the defect's first neighbours at charge +1, in a trap that the film has anyway or that the defect made."]}, {"charges": "0/−1", "above_valence_edge_in_hse06_ev": 3.28, "below_conduction_edge_in_hse06_ev": 0.6, "above_valence_edge_in_r2scan_ev": 2.73}, {"charges": "+2/0", "above_valence_edge_in_hse06_ev": 1.12, "below_conduction_edge_in_hse06_ev": 2.75, "above_valence_edge_in_r2scan_ev": 0.63, "notes_on_hse06": ["Here a carrier lies mainly on the film's atoms beyond the defect's first neighbours at charge +2, in a trap that the film has anyway or that the defect made."]}], "vertical_levels": [{"from_charge": "−1", "to_charge": "0", "above_valence_edge_in_hse06_ev": 1.81, "below_conduction_edge_in_hse06_ev": 2.06}], "states_in_hse06": [{"charge": "+2", "unpaired_electrons": 0, "carriers": "some trapped elsewhere in the film", "lowest_of_the_charges_tried_at_fermi_levels": "below 1.12 eV", "formation_energy_in_r2scan_ev": 0.72, "correction_included_in_hse06_ev": 0.35, "bonds_of_the_added_S": "Te at 2.37, Te at 2.37 Å", "trapped_pairs": [{"what": "two holes, on a Te that five or six short bonds show to be hexavalent", "mainly_on": [{"atom": "Te81", "from_the_added_atom_angstrom": 3.9, "bonds": "O at 1.83, O at 1.85, O at 1.86, O at 1.92, O at 1.94 Å"}]}], "other_minima": [{"uncorrected_energy_over_this_in_hse06_ev": 0.97, "unpaired_electrons": 2}], "unpaired_electrons_tried_in_either_method": [0, 2], "starts": {"HSE06": 2, "r²SCAN": 13}, "largest_force_ev_per_angstrom": 0.039, "relaxed_positions_of_atoms_that_moved_over_0.15_angstrom": {"O3": [11.96, 6.17, 7.0], "O5": [4.9, 3.19, 2.91], "O6": [6.0, 0.29, 7.32], "O7": [4.39, 9.73, 8.61], "O12": [6.53, 7.46, 6.03], "O14": [4.56, 12.16, 9.56], "O18": [5.76, 6.85, 1.01], "O20": [1.62, 0.78, 4.33], "O21": [7.03, 0.47, 4.97], "O23": [4.61, 0.85, 4.09], "O24": [3.5, 0.19, 6.41], "O25": [2.61, 8.42, 4.14], "O26": [6.15, 4.83, 5.01], "O27": [0.36, 3.16, 7.26], "O28": [4.76, 9.43, 2.44], "O29": [5.89, 10.19, -0.08], "O30": [5.87, 5.44, 7.68], "O31": [7.48, 3.07, 7.78], "O32": [1.34, 0.88, 9.34], "O33": [3.61, 7.39, 7.68], "O38": [5.71, 1.37, 0.78], "O40": [2.39, 8.9, 0.93], "O41": [3.18, 2.35, 10.77], "O42": [5.34, 4.1, 11.54], "O45": [0.79, 10.26, 2.72], "O47": [5.29, 9.91, 5.46], "O49": [1.75, 9.77, 8.72], "O50": [9.98, 4.79, 7.96], "O51": [2.07, 5.58, 11.54], "O52": [7.07, 1.07, 9.79], "O53": [2.46, 4.06, 2.43], "O57": [5.15, 7.34, 3.99], "O65": [2.96, 2.38, 7.9], "O66": [12.49, 3.91, 2.93], "Te68": [6.8, 8.69, 4.51], "Te75": [1.99, 1.41, 6.44], "Te76": [2.96, 9.09, 7.3], "Te78": [0.87, 4.72, 1.64], "Te80": [5.82, 10.84, 9.09], "Te81": [5.27, 0.07, 5.64], "Te84": [7.23, 7.61, 0.16], "Te88": [11.14, 2.86, 6.65], "Te89": [5.17, 6.09, 6.01], "Te91": [3.71, 7.9, 2.75], "Te95": [3.22, 2.33, 3.12], "Te97": [7.79, 4.89, 7.72], "Te98": [5.29, 4.92, 1.99], "Te101": [5.07, 11.08, 1.37], "S102": [2.94, 3.24, 5.29]}}, {"charge": "+1", "unpaired_electrons": 1, "carriers": "some trapped elsewhere in the film", "formation_energy_in_r2scan_ev": 1.61, "correction_included_in_hse06_ev": 0.15, "bonds_of_the_added_S": "Te at 2.38, Te at 2.38 Å", "atoms_with_most_spin": [{"atom": "Te81", "spin": 0.29, "from_the_added_atom_angstrom": 3.7, "bonds": "O at 1.88, O at 1.94, O at 1.97, O at 2.02, O at 2.06 Å"}, {"atom": "O23", "spin": 0.16, "from_the_added_atom_angstrom": 3.2, "bonds": "Te at 2.02, Te at 2.03 Å"}, {"atom": "O6", "spin": 0.15, "from_the_added_atom_angstrom": 5.0, "bonds": "Te at 1.94, Te at 2.00 Å"}, {"atom": "O24", "spin": 0.12, "from_the_added_atom_angstrom": 3.3, "bonds": "Te at 1.89, Te at 2.06 Å"}], "unpaired_electrons_tried_in_either_method": [1], "starts": {"HSE06": 2, "r²SCAN": 14}, "largest_force_ev_per_angstrom": 0.027, "relaxed_positions_of_atoms_that_moved_over_0.15_angstrom": {"O5": [4.95, 3.16, 3.0], "O6": [6.17, 0.01, 7.45], "O20": [1.61, 0.73, 4.32], "O21": [7.08, 0.49, 4.94], "O26": [6.22, 4.89, 5.09], "O27": [0.14, 3.26, 7.46], "O29": [5.76, 10.09, 0.02], "O32": [1.3, 0.82, 9.3], "O42": [5.25, 4.06, 11.58], "O65": [2.87, 2.37, 7.89], "Te75": [1.93, 1.34, 6.43], "Te81": [5.29, 0.28, 5.74], "Te95": [3.33, 2.17, 3.14], "Te98": [5.24, 4.87, 2.03], "S102": [2.95, 3.15, 5.28]}}, {"charge": "0", "unpaired_electrons": 0, "lowest_of_the_charges_tried_at_fermi_levels": "above 1.12 eV and below 3.28 eV", "formation_energy_in_r2scan_ev": 1.98, "bonds_of_the_added_S": "Te at 2.38, Te at 2.39 Å", "unpaired_electrons_tried_in_either_method": [0], "starts": {"HSE06": 1, "r²SCAN": 10}, "largest_force_ev_per_angstrom": 0.035, "relaxed_positions_of_atoms_that_moved_over_0.15_angstrom": {"O5": [4.97, 3.15, 3.01], "O32": [1.3, 0.76, 9.25], "O65": [2.84, 2.38, 7.86], "Te75": [1.93, 1.27, 6.42], "Te95": [3.39, 2.06, 3.12], "S102": [2.98, 3.07, 5.24]}}, {"charge": "−1", "unpaired_electrons": 1, "carriers": "on or beside the defect", "lowest_of_the_charges_tried_at_fermi_levels": "above 3.28 eV", "formation_energy_in_r2scan_ev": 4.71, "correction_included_in_hse06_ev": 0.0, "bonds_of_the_added_S": "Te at 2.32, Te at 2.80 Å", "atoms_with_most_spin": [{"atom": "Te75", "spin": 0.52, "from_the_added_atom_angstrom": 2.8, "bonds": "O at 1.91, O at 2.02, O at 2.41, S at 2.80 Å"}, {"atom": "S102", "spin": 0.23}], "other_minima": [{"uncorrected_energy_over_this_in_hse06_ev": -0.35, "unpaired_electrons": 1, "carriers": "some trapped elsewhere in the film"}], "unpaired_electrons_tried_in_either_method": [1], "starts": {"HSE06": 2, "r²SCAN": 13}, "largest_force_ev_per_angstrom": 0.029, "relaxed_positions_of_atoms_that_moved_over_0.15_angstrom": {"O1": [0.32, 10.52, 10.95], "O3": [12.01, 6.24, 6.88], "O4": [8.85, 9.44, 8.46], "O5": [5.08, 3.27, 2.93], "O6": [6.26, -0.04, 7.62], "O7": [4.69, 9.4, 8.55], "O12": [6.1, 7.7, 5.91], "O14": [4.52, 11.9, 9.59], "O15": [1.23, 6.67, 9.03], "O16": [11.32, 7.78, 3.77], "O18": [5.79, 6.8, 0.81], "O19": [7.14, 4.91, 2.49], "O22": [7.98, 9.56, 6.11], "O23": [4.62, 0.87, 3.93], "O25": [2.95, 8.15, 4.4], "O27": [-0.03, 3.14, 7.6], "O28": [4.88, 9.16, 2.74], "O30": [5.71, 5.54, 7.62], "O32": [1.2, 0.85, 9.6], "O33": [3.5, 7.31, 7.72], "O34": [8.63, 7.71, 4.1], "O35": [7.62, 5.22, 9.46], "O39": [1.04, 7.61, 2.57], "O40": [2.44, 8.97, 0.67], "O41": [3.11, 2.28, 10.87], "O42": [5.73, 3.79, 11.51], "O47": [5.34, 10.35, 5.48], "O48": [10.68, 9.09, 6.39], "O50": [10.07, 4.68, 7.71], "O51": [1.65, 5.89, 11.54], "O53": [2.52, 4.31, 2.46], "O57": [5.04, 6.56, 3.72], "O58": [8.52, 6.36, 0.48], "O59": [10.29, 7.35, 8.61], "O60": [10.58, 5.19, -0.68], "O61": [3.03, 4.57, 9.43], "O64": [10.8, 11.49, 7.54], "O65": [2.81, 2.31, 8.04], "Te68": [6.72, 9.17, 4.79], "Te70": [9.75, 7.89, 2.64], "Te73": [8.16, 4.82, 4.09], "Te75": [1.89, 1.26, 6.58], "Te76": [3.09, 9.08, 7.35], "Te77": [2.01, -0.67, 10.36], "Te79": [2.73, 6.31, 10.08], "Te81": [5.33, 0.59, 5.9], "Te84": [7.25, 7.72, 0.12], "Te89": [5.02, 6.07, 5.76], "Te91": [3.75, 7.66, 2.82], "Te94": [11.27, 5.74, 8.67], "Te95": [3.44, 2.33, 3.33], "Te96": [0.63, 8.14, 4.39], "Te98": [5.35, 4.81, 1.77], "Te100": [1.85, 2.86, 9.56], "S102": [3.26, 3.39, 5.39]}}]}